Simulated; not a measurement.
{"material": "amorphous SiO₂/largely crystalline HfO₂ with an oxide layer of 50% Mo and 50% Y", "family": "dipole layers between amorphous silica and largely crystalline hafnia", "design": {"dopant": "Y", "codopant": "Mo", "share": 50}, "added_cations_1e14_per_cm2": {"Mo": 3.63, "Y": 3.63}, "method": "Learned potentials made this structure. NEP89 quenched the two films, and PET-MAD relaxed them, and then, with every mass set to 25 u, melted the middle of the stack at 5000 K, held it at 3200 K for 4.5 ps, cooled it to 1400 K in 9 ps and then to 100 K, and relaxed it. r²SCAN at 500 eV (PAW, Γ point, dipole correction) then relaxed it for up to 12 steps, towards 0.12 eV/Å. Atoms tagged 0 stayed where the potentials put them, and those tagged 2 moved as one body. The undoped stacks' and crystalline oxides' values were calculated beforehand in the DFT code, with the same PAW files. A threshold shift is the vacuum step of a blank, which is the same stack with a layer of HfO₂, less this stack's.", "check_against_measurements": "This method missed its check: for six elements, differences between mean shifts were 0.32 V off, where 0.25 was allowed and predicting no change gives 0.44. That supports a large change's direction, and not its size. The other quantities are unchecked. No measured shift was compared for Mo. Measured with Y alone, in other stacks: −0.14 V for 0.1 nm of its oxide, and −0.22 V for 0.7 nm (Zheng et al., IEEE Transactions on Electron Devices, 2022).", "limits": "There is no silicon channel, gate metal or fixed charge, and the layer was put at the interface by hand. The potentials have no explicit long-range electrostatics. PET-MAD's energies favour large dipoles more than r²SCAN's do, so it probably exaggerates differences between layers. The slab's free faces can set its gap. The melt's height is fixed by an assumed volume for each oxide, which the added thickness mostly repeats.", "note": "This is one small glass. Its step scatters from glass to glass by 0.6 to 1.2 V, depending on the layer, so only the mean of many is a prediction. A state's shares are as the DFT code divides it among the atoms, and another division would give other shares.", "zero_of_the_shifts": "The blank only adds HfO₂ to HfO₂, which should shift nothing, yet its vacuum step lies 0.26 ± 0.05 V from that of the stack with no layer, for an unknown cause. So the zero of these shifts is unsure by about that much, and those from the blank were mostly more negative than the measured ones. This layer's mean shift is negative from the blank and positive from the stack with no layer, so the calculation doesn't show which way it moves a threshold.", "threshold_shift_of_all_cells_V": {"mean": -0.226, "standard_error": 0.074, "cells": 128, "mean_from_the_stack_with_no_layer": 0.039}, "r2SCAN": {"vacuum_step_hafnia_less_silica_eV": -1.765, "slab_gap_eV": 2.721, "highest_filled_state_shares": {"O": 0.95, "Si": 0.04, "Hf": 0.0, "Mo": 0.0, "Y": 0.01}, "lowest_empty_state_shares": {"O": 0.36, "Si": 0.01, "Hf": 0.01, "Mo": 0.6, "Y": 0.02}, "threshold_shift_V": -0.064, "largest_force_left_eV_per_angstrom": 0.318, "dopants": {"Mo": {"effective_coordination_number": 3.92, "oxygen_bond_angstrom": 1.777, "share_of_its_oxygens_on_Si": 0.18, "share_of_its_oxygens_on_Hf": 0.29}, "Y": {"effective_coordination_number": 5.57, "oxygen_bond_angstrom": 2.277, "share_of_its_oxygens_on_Si": 0.18, "share_of_its_oxygens_on_Hf": 0.5}}, "Si_O_Si_bridges": 44, "oxygens_on_one_Si": 8, "O_O_bonds": 0}, "structure_from_the_learned_potentials": {"cell_angstrom": [10.5, 10.5, 30.0], "elements": "O O Si O O Si O O O O Si Si O Si O O Si Si Si O Si O O O Si Si O O O O Si Si O O O O Si O O O O O Si O Si Si O Si O O O O Si O O O O O O O O Si O Si Si Si O O Si O O O O O Hf O O O O O O Hf Hf Hf Hf O Hf Hf O O O O O O O Hf O Hf O O O O O O Hf O Hf Hf O O Hf O Hf O O O O O Hf Hf Hf O O Hf O O O Hf O O O Hf Hf O O Hf O O O O Hf Hf O O O O O O O Mo Mo Y O Y O O Mo O O O O O Mo O Y Y O O O O", "tags": "10011100110111100111001010010100011010000001010000110001011001111111010121122121211112211111222221211221122211222122111111112222111221221211222211111111111111111111111111", "positions_angstrom": [[9.477, 6.818, 12.102], [4.109, 6.675, 7.376], [1.584, 4.051, 7.9], [8.622, 1.376, 11.367], [7.504, 5.801, 10.712], [0.937, 4.351, 10.69], [2.352, 7.379, 5.623], [8.678, 5.124, 7.517], [3.679, 2.113, 10.175], [8.597, 3.228, 9.535], [1.629, 8.667, 6.344], [8.972, 5.515, 11.266], [3.294, 6.988, 12.815], [1.916, 8.732, 9.578], [4.602, 10.235, 16.958], [1.655, 8.47, 7.97], [7.398, 9.168, 8.433], [6.054, 10.265, 16.176], [8.262, 10.306, 11.29], [1.514, 4.923, 12.027], [3.836, 0.393, 6.201], [2.869, 3.189, 7.432], [6.724, 9.178, 17.273], [0.127, 3.354, 7.735], [3.978, 7.548, 11.511], [7.943, 5.652, 6.153], [7.91, 9.407, 5.333], [0.666, 8.408, 10.607], [6.96, 10.434, 7.512], [3.1, 7.806, 10.155], [5.672, 6.67, 7.796], [6.789, 10.482, 5.892], [5.194, 10.15, 5.651], [2.411, 10.296, 9.726], [3.606, 1.944, 15.328], [5.534, 3.272, 6.558], [10.332, 8.217, 12.004], [0.074, 8.82, 5.856], [6.182, 8.06, 8.492], [6.534, 6.389, 6.465], [7.602, 4.289, 5.28], [2.514, 9.981, 5.95], [3.943, 3.288, 6.202], [5.113, 10.471, 9.993], [9.007, 8.393, 6.058], [5.38, 10.309, 11.594], [3.984, 0.674, 7.807], [2.973, 6.073, 6.37], [8.116, 2.613, 7.183], [3.692, 1.853, 5.448], [10.162, 5.294, 10.173], [1.947, 4.336, 9.449], [9.042, 3.619, 8.031], [3.614, 4.779, 5.548], [7.008, 1.477, 5.247], [4.539, 9.016, 12.026], [8.846, 6.849, 5.506], [5.041, 6.46, 10.97], [8.845, 4.044, 12.019], [8.65, 8.45, 7.657], [5.913, 5.393, 8.764], [3.753, 0.658, 9.392], [0.332, 2.82, 10.863], [9.218, 2.811, 10.978], [4.57, 2.674, 11.423], [5.997, 5.332, 10.379], [9.379, 9.499, 12.101], [5.608, 3.816, 10.907], [7.038, 2.917, 6.017], [8.031, 9.717, 9.804], [1.665, 5.462, 7.122], [5.085, 1.318, 12.184], [0.449, 5.991, 24.746], [6.677, 7.957, 19.418], [2.819, 4.405, 20.548], [8.089, 7.732, 22.738], [5.368, 0.737, 22.933], [7.376, 2.464, 19.152], [8.133, 2.48, 24.692], [1.649, 0.958, 18.936], [0.443, 2.491, 24.751], [5.362, 2.147, 19.587], [2.629, 0.466, 20.636], [0.221, 5.675, 19.368], [2.975, 1.136, 17.355], [0.442, 9.494, 24.753], [6.841, 4.232, 24.319], [8.276, 7.594, 20.699], [9.04, 9.455, 21.079], [3.739, 2.44, 20.95], [5.972, 9.432, 14.753], [6.598, 5.786, 17.833], [8.089, 4.23, 22.734], [8.133, 9.477, 24.698], [5.368, 4.237, 22.929], [1.591, 7.742, 24.324], [0.118, 0.739, 22.935], [7.708, 7.392, 17.592], [2.839, 7.748, 22.737], [1.595, 6.038, 20.929], [1.98, 7.573, 15.534], [8.089, 0.729, 22.739], [5.368, 7.74, 22.931], [6.374, 0.289, 19.973], [5.265, 9.426, 18.907], [0.116, 7.742, 22.937], [4.253, 2.488, 23.218], [6.839, 7.732, 24.322], [0.467, 4.264, 14.657], [3.093, 4.774, 15.267], [1.589, 0.742, 24.327], [8.138, 5.976, 24.692], [9.504, 2.486, 23.221], [4.779, 2.505, 17.768], [5.692, 2.485, 24.746], [2.884, 9.493, 24.697], [4.121, 7.722, 18.88], [9.114, 2.515, 21.108], [5.458, 6.002, 19.544], [2.665, 7.695, 20.531], [7.961, 4.151, 20.48], [6.773, 1.16, 16.119], [7.68, 7.159, 15.568], [8.357, 0.791, 20.305], [2.84, 4.24, 22.733], [2.89, 5.992, 24.687], [2.887, 2.495, 24.695], [9.506, 5.986, 23.22], [9.284, 7.532, 18.822], [9.234, 0.283, 18.713], [4.11, 6.13, 21.124], [9.502, 9.489, 23.224], [6.838, 0.732, 24.324], [3.682, 5.08, 18.81], [5.696, 5.986, 24.743], [4.256, 5.989, 23.215], [9.491, 6.001, 21.087], [0.118, 4.237, 22.935], [1.204, 3.945, 19.607], [5.82, 4.044, 20.127], [1.594, 4.239, 24.322], [4.252, 9.489, 23.222], [5.691, 9.485, 24.75], [2.839, 0.746, 22.74], [3.995, 0.543, 19.135], [3.855, 3.401, 12.76], [6.136, 6.749, 13.32], [0.753, 5.297, 17.23], [1.465, 2.506, 16.701], [0.304, 3.791, 16.305], [6.092, 7.557, 14.784], [2.915, 6.48, 17.205], [1.45, 9.348, 20.542], [0.369, 9.512, 18.494], [4.83, 6.965, 15.842], [9.966, 8.951, 16.213], [0.935, 9.144, 15.254], [4.027, 9.405, 21.001], [0.985, 0.07, 14.335], [0.631, 8.116, 13.435], [6.996, 6.0, 20.875], [1.507, 7.34, 18.746], [4.078, 3.452, 14.592], [8.975, 4.734, 18.926], [6.968, 3.094, 16.977], [1.689, 6.105, 13.73], [1.871, 9.979, 16.755], [9.121, 3.306, 16.453], [6.884, 10.028, 12.055], [5.71, 3.783, 15.096]]}, "structure_after_r2SCAN": {"cell_angstrom": [10.5, 10.5, 30.0], "elements": "O O Si O O Si O O O O Si Si O Si O O Si Si Si O Si O O O Si Si O O O O Si Si O O O O Si O O O O O Si O Si Si O Si O O O O Si O O O O O O O O Si O Si Si Si O O Si O O O O O Hf O O O O O O Hf Hf Hf Hf O Hf Hf O O O O O O O Hf O Hf O O O O O O Hf O Hf Hf O O Hf O Hf O O O O O Hf Hf Hf O O Hf O O O Hf O O O Hf Hf O O Hf O O O O Hf Hf O O O O O O O Mo Mo Y O Y O O Mo O O O O O Mo O Y Y O O O O", "tags": "10011100110111100111001010010100011010000001010000110001011001111111010121122121211112211111222221211221122211222122111111112222111221221211222211111111111111111111111111", "positions_angstrom": [[9.472, 6.839, 12.08], [4.109, 6.675, 7.376], [1.584, 4.051, 7.9], [8.533, 1.395, 11.375], [7.5, 5.828, 10.704], [0.913, 4.313, 10.689], [2.352, 7.379, 5.623], [8.678, 5.124, 7.517], [3.698, 2.103, 10.16], [8.571, 3.243, 9.531], [1.629, 8.667, 6.344], [8.96, 5.525, 11.26], [3.275, 6.933, 12.8], [1.911, 8.741, 9.567], [4.728, 10.219, 16.886], [1.655, 8.47, 7.97], [7.398, 9.168, 8.433], [6.216, 10.134, 16.162], [8.232, 10.312, 11.286], [1.494, 4.852, 12.036], [3.836, 0.393, 6.201], [2.869, 3.189, 7.432], [6.761, 8.968, 17.23], [0.127, 3.354, 7.735], [3.963, 7.551, 11.524], [7.943, 5.652, 6.153], [7.91, 9.407, 5.333], [0.631, 8.418, 10.55], [6.96, 10.434, 7.512], [3.081, 7.816, 10.174], [5.672, 6.67, 7.796], [6.789, 10.482, 5.892], [5.194, 10.15, 5.651], [2.394, 10.304, 9.722], [3.617, 1.911, 15.253], [5.534, 3.272, 6.558], [10.321, 8.242, 11.954], [0.074, 8.82, 5.856], [6.182, 8.06, 8.492], [6.534, 6.389, 6.465], [7.602, 4.289, 5.28], [2.514, 9.981, 5.95], [3.943, 3.288, 6.202], [5.085, 10.427, 10.001], [9.007, 8.393, 6.058], [5.36, 10.288, 11.6], [3.984, 0.674, 7.807], [2.973, 6.073, 6.37], [8.116, 2.613, 7.183], [3.692, 1.853, 5.448], [10.157, 5.283, 10.183], [1.93, 4.312, 9.456], [9.042, 3.619, 8.031], [3.614, 4.779, 5.548], [7.008, 1.477, 5.247], [4.491, 9.024, 12.074], [8.846, 6.849, 5.506], [5.062, 6.502, 10.972], [8.807, 4.058, 12.013], [8.65, 8.45, 7.657], [5.913, 5.393, 8.764], [3.748, 0.643, 9.388], [0.279, 2.796, 10.863], [9.165, 2.815, 10.98], [4.589, 2.668, 11.4], [5.992, 5.353, 10.378], [9.385, 9.535, 12.082], [5.608, 3.837, 10.912], [7.038, 2.917, 6.017], [8.031, 9.724, 9.798], [1.665, 5.462, 7.122], [5.118, 1.318, 12.164], [0.207, 6.042, 24.689], [6.54, 7.837, 19.36], [2.48, 4.426, 20.498], [7.847, 7.783, 22.68], [5.127, 0.788, 22.875], [7.288, 2.554, 19.083], [7.892, 2.531, 24.635], [1.621, 1.015, 18.8], [0.202, 2.542, 24.694], [5.267, 2.16, 19.529], [2.522, 0.511, 20.527], [0.056, 5.894, 19.247], [2.997, 1.109, 17.255], [0.2, 9.545, 24.696], [6.599, 4.282, 24.262], [8.114, 7.659, 20.651], [8.828, 9.515, 21.046], [3.54, 2.484, 20.836], [6.167, 9.337, 14.719], [6.136, 5.632, 17.803], [7.847, 4.28, 22.677], [7.892, 9.528, 24.641], [5.126, 4.288, 22.872], [1.349, 7.793, 24.266], [-0.123, 0.79, 22.878], [7.628, 6.93, 17.687], [2.597, 7.799, 22.68], [1.356, 6.163, 20.828], [1.943, 7.538, 15.489], [7.847, 0.78, 22.682], [5.126, 7.791, 22.874], [6.32, 0.298, 19.828], [5.258, 9.384, 18.772], [-0.125, 7.792, 22.88], [4.011, 2.538, 23.161], [6.598, 7.783, 24.265], [0.398, 4.275, 14.664], [3.084, 4.749, 15.229], [1.347, 0.792, 24.27], [7.896, 6.027, 24.635], [9.262, 2.537, 23.164], [4.777, 2.499, 17.696], [5.45, 2.536, 24.689], [2.643, 9.544, 24.64], [4.009, 7.738, 18.85], [8.946, 2.623, 21.05], [5.241, 5.962, 19.597], [2.504, 7.784, 20.456], [7.814, 4.265, 20.417], [6.929, 1.038, 16.14], [7.68, 6.843, 15.688], [8.265, 0.866, 20.238], [2.598, 4.291, 22.676], [2.648, 6.043, 24.63], [2.645, 2.546, 24.638], [9.264, 6.037, 23.163], [9.212, 7.701, 18.824], [9.247, 0.436, 18.706], [3.844, 6.136, 21.087], [9.26, 9.54, 23.167], [6.596, 0.783, 24.267], [3.436, 5.028, 18.828], [5.454, 6.036, 24.686], [4.015, 6.039, 23.158], [9.276, 5.994, 21.0], [-0.124, 4.287, 22.878], [0.816, 4.053, 19.588], [5.714, 4.023, 20.194], [1.352, 4.29, 24.264], [4.01, 9.54, 23.165], [5.449, 9.536, 24.693], [2.598, 0.797, 22.683], [3.946, 0.498, 19.055], [3.835, 3.379, 12.72], [6.181, 6.669, 13.359], [0.699, 5.333, 17.204], [1.528, 2.542, 16.652], [0.308, 3.79, 16.315], [6.18, 7.466, 14.827], [2.897, 6.484, 17.158], [1.294, 9.421, 20.402], [0.294, 9.591, 18.31], [4.788, 7.01, 15.775], [10.048, 9.217, 15.992], [1.065, 9.18, 15.108], [3.84, 9.444, 20.99], [1.385, 0.067, 14.173], [0.664, 8.142, 13.355], [6.804, 6.032, 20.905], [1.413, 7.416, 18.629], [4.068, 3.435, 14.541], [8.559, 5.216, 18.677], [6.936, 3.02, 16.885], [1.636, 6.085, 13.696], [1.992, 9.943, 16.684], [9.152, 3.275, 16.571], [6.863, 9.972, 12.043], [5.729, 3.719, 14.992]]}, "run_times": ["melt and quench of 2 cells with the learned potential PET-MAD, 64 runs (170 atoms): 2,051 to 5,493 s each on 4 vCPUs (AMD EPYC, Intel Xeon).", "r²SCAN relaxation, 128 runs (170 atoms): 131 to 1,350 s each on 16 vCPUs (AMD EPYC, Intel Xeon).", "HSE06 single point, 4 runs (170 atoms): 487 to 845 s each on 16 vCPUs (AMD EPYC, Intel Xeon)."]}